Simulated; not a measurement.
{"material": "amorphous Si₀.₆Al₀.₄O₁.₈ on GaN", "family": "amorphous insulators on GaN and silicon carbide", "design": {"channel": "GaN", "host": "Si", "guest": "Al", "share": 0.4, "nitrogen": 0}, "what": "one cell of amorphous Si₀.₆Al₀.₄O₁.₈", "formula": "Al16O72Si24", "method": "Quenched from the melt with the learned potential PET-MAD, which also gave the vibrations, and relaxed with its cell in r²SCAN (our DFT code). The gap with vibrations is from one snapshot, so its difference from the gap at rest is noisy. A gap is at Γ. It passes over one filled level for every 20 anions, and up to as many empty ones that are spread over fewer than ten atoms. The optical permittivity is from r²SCAN in VASP.", "check_against_measurements": {"summary": "Barriers for holes were compared with 18 photoemission values from three groups, mostly of simple oxides on GaN. A change of insulator within one group's values was 0.63 eV off, against 1.03 eV for predicting no change, but among the metal oxides alone it was hardly better than predicting no change. Barriers for electrons failed the same check (1.6 eV off, no better than no change), and oxynitrides, the interface's own dipole and the other properties are unchecked.", "properties": {"barrier for holes": {"bar": "missed, with an error in a change of 0.63 eV, where 0.5 was allowed and predicting no change gives 1.03", "least_change_taken_as_resolved": "0.65 eV"}}, "failed": {"barrier for electrons": "an error in a change of 1.63 eV, against a bar of 0.50 and 1.60 for predicting no change"}}, "caveats": ["The hybrid's gaps of these glasses can miss those of real films by about 2 eV either way. Silica's is 9.9 eV against a measured 8.9 (Afanas'ev and Stesmans, 2000), and MgO's barriers on GaN are 2.3 eV for holes and 0.1 for electrons, against a measured 1.2 and 2.8 (Supardan and colleagues, 2019)."], "caution": "Some of these results are doubtful; see the notes after them.", "quench_ps": 13.8, "partly_crystallised": false, "density_g_cm3": 2.361, "optical_permittivity_zz": 2.245, "gap_ev": {"r2scan": 5.086, "hse06": 6.182, "dielectric_dependent_pbe0": 8.949, "dielectric_dependent_pbe0_with_vibrations": 8.727}, "cations": {"Al": {"anions_around": 4.0, "median_bond_angstrom": 1.781}, "Si": {"anions_around": 4.0, "median_bond_angstrom": 1.618}}, "largest_force_left_ev_angstrom": 0.038, "structure_from_learned_potential": {"lattice_angstrom": [[11.677, 0.0, 0.0], [0.0, 11.677, 0.0], [0.0, 0.0, 11.677]], "sites_fractional": [["O", 0.9845, 0.7327, 0.498], ["O", 0.4902, 0.7254, 0.4491], ["O", 0.5037, 0.0993, 0.9692], ["Si", 0.8727, 0.1741, 0.8307], ["O", 0.1962, 0.4585, 0.9445], ["Si", 0.1414, 0.9317, 0.0147], ["Si", 0.7284, 0.3355, 0.9893], ["O", 0.6218, 0.8774, 0.5435], ["Si", 0.4691, 0.2357, 0.3051], ["O", 0.9634, 0.4442, 0.8654], ["O", 0.1529, 0.7686, 0.6431], ["O", 0.6068, 0.2892, 0.0386], ["O", 0.9519, 0.3244, 0.2934], ["O", 0.6663, 0.9491, 0.9697], ["O", 0.8268, 0.5281, 0.473], ["Si", 0.608, 0.8031, 0.4299], ["Al", 0.2456, 0.1964, 0.0645], ["Si", 0.7633, 0.9306, 0.872], ["O", 0.1218, 0.2935, 0.0456], ["Si", 0.5116, 0.4946, 0.2391], ["O", 0.5705, 0.7324, 0.1444], ["Al", 0.6042, 0.2182, 0.5651], ["Al", 0.7388, 0.5824, 0.3719], ["Si", 0.5302, 0.6461, 0.0418], ["O", 0.957, 0.7195, 0.2316], ["O", 0.0033, 0.537, 0.6414], ["O", 0.9304, 0.1296, 0.1346], ["O", 0.0017, 0.3418, 0.5241], ["Al", 0.025, 0.1679, 0.0355], ["O", 0.8421, 0.9021, 0.1467], ["O", 0.5489, 0.3361, 0.6262], ["O", 0.0362, 0.5307, 0.1243], ["Al", 0.9439, 0.5631, 0.7838], ["O", 0.15, 0.2677, 0.3763], ["O", 0.7515, 0.2257, 0.5005], ["O", 0.6253, 0.5203, 0.3065], ["Si", 0.5319, 0.9658, 0.9861], ["O", 0.4671, 0.3669, 0.268], ["Al", 0.2974, 0.5702, 0.5695], ["O", 0.8045, 0.6104, 0.7969], ["O", 0.8047, 0.0067, 0.5683], ["Al", 0.9708, 0.8163, 0.8423], ["O", 0.273, 0.7597, 0.8355], ["O", 0.4906, 0.9369, 0.116], ["O", 0.4344, 0.5279, 0.5901], ["Si", 0.9789, 0.584, 0.2354], ["Si", 0.9593, 0.8532, 0.1978], ["Al", 0.0921, 0.4147, 0.6166], ["Al", 0.194, 0.5134, 0.3645], ["O", 0.0522, 0.6763, 0.8283], ["O", 0.5814, 0.8837, 0.3176], ["O", 0.7327, 0.3248, 0.2936], ["Si", 0.0274, 0.8215, 0.5932], ["O", 0.0526, 0.9452, 0.5433], ["Si", 0.4997, 0.4509, 0.6859], ["Si", 0.6827, 0.973, 0.6231], ["O", 0.6139, 0.6498, 0.9319], ["O", 0.1557, 0.365, 0.7484], ["O", 0.6016, 0.0867, 0.6268], ["O", 0.412, 0.5762, 0.2874], ["O", 0.2694, 0.8806, 0.0213], ["O", 0.2219, 0.4583, 0.2302], ["O", 0.1854, 0.0474, 0.3801], ["O", 0.8875, 0.1981, 0.6978], ["Si", 0.4954, 0.2087, 0.0534], ["Al", 0.0488, 0.0095, 0.4153], ["O", 0.5209, 0.5199, 0.1015], ["O", 0.4024, 0.6899, 0.0023], ["O", 0.4978, 0.1668, 0.189], ["O", 0.1514, 0.0765, 0.0197], ["O", 0.9962, 0.2129, 0.8932], ["Si", 0.5074, 0.839, 0.2098], ["O", 0.5745, 0.2108, 0.4002], ["Al", 0.8652, 0.1395, 0.5647], ["O", 0.7745, 0.2465, 0.8952], ["Si", 0.2366, 0.1646, 0.3367], ["O", 0.3842, 0.794, 0.2651], ["O", 0.0737, 0.8802, 0.124], ["Si", 0.0163, 0.274, 0.4072], ["O", 0.8499, 0.0423, 0.8637], ["O", 0.965, 0.9495, 0.3051], ["O", 0.8235, 0.3501, 0.0934], ["O", 0.6038, 0.5241, 0.7419], ["Si", 0.6858, 0.5628, 0.8468], ["O", 0.3637, 0.1968, 0.3849], ["O", 0.4066, 0.421, 0.7856], ["Al", 0.2681, 0.455, 0.8114], ["O", 0.755, 0.0982, 0.3036], ["Si", 0.175, 0.7013, 0.7602], ["O", 0.8492, 0.5207, 0.246], ["O", 0.2509, 0.1654, 0.203], ["O", 0.4565, 0.8851, 0.9008], ["O", 0.0444, 0.5557, 0.3598], ["O", 0.3706, 0.2609, 0.022], ["Si", 0.3514, 0.8032, 0.9401], ["Al", 0.954, 0.5894, 0.5036], ["Si", 0.8411, 0.3778, 0.2271], ["Al", 0.0752, 0.3558, 0.8855], ["O", 0.2771, 0.6444, 0.4307], ["Al", 0.1586, 0.4485, 0.0966], ["O", 0.709, 0.4561, 0.9317], ["O", 0.9676, 0.1441, 0.4437], ["O", 0.0774, 0.9022, 0.899], ["O", 0.6956, 0.9212, 0.7512], ["O", 0.2384, 0.5801, 0.7173], ["Si", 0.7133, 0.2098, 0.3655], ["Al", 0.8545, 0.0344, 0.2159], ["O", 0.7143, 0.7243, 0.3986], ["O", 0.1989, 0.4667, 0.5152], ["Si", 0.3921, 0.6911, 0.3589], ["O", 0.8416, 0.8255, 0.9097], ["O", 0.9433, 0.8304, 0.6998]]}, "structure_after_r2scan": {"lattice_angstrom": [[11.758, -0.173, 0.121], [-0.173, 11.857, -0.114], [0.121, -0.114, 11.393]], "sites_fractional": [["O", 0.996, 0.7391, 0.4822], ["O", 0.4828, 0.737, 0.4642], ["O", 0.5108, 0.0984, 0.9701], ["Si", 0.8741, 0.1805, 0.836], ["O", 0.1795, 0.4348, 0.9385], ["Si", 0.1393, 0.9329, 0.006], ["Si", 0.7257, 0.3414, 0.9834], ["O", 0.6236, 0.8821, 0.5535], ["Si", 0.4736, 0.2422, 0.3108], ["O", 0.95, 0.4457, 0.8406], ["O", 0.1515, 0.7692, 0.6429], ["O", 0.6029, 0.2961, 0.0325], ["O", 0.9524, 0.3209, 0.2822], ["O", 0.6681, 0.9509, 0.9836], ["O", 0.8257, 0.5449, 0.4684], ["Si", 0.6034, 0.8085, 0.4375], ["Al", 0.2484, 0.183, 0.0765], ["Si", 0.7677, 0.9391, 0.884], ["O", 0.1317, 0.2783, 0.0849], ["Si", 0.5131, 0.4977, 0.2386], ["O", 0.5668, 0.738, 0.145], ["Al", 0.6058, 0.2182, 0.5727], ["Al", 0.7368, 0.5906, 0.367], ["Si", 0.5224, 0.6513, 0.0417], ["O", 0.9612, 0.7133, 0.2235], ["O", 0.0041, 0.5428, 0.6263], ["O", 0.932, 0.1197, 0.1401], ["O", 0.0019, 0.3391, 0.5089], ["Al", 0.0293, 0.1697, 0.0449], ["O", 0.8387, 0.8922, 0.1621], ["O", 0.5437, 0.3327, 0.6302], ["O", 0.0415, 0.5198, 0.1171], ["Al", 0.9375, 0.5692, 0.7702], ["O", 0.1491, 0.2543, 0.3496], ["O", 0.7536, 0.2272, 0.5058], ["O", 0.6364, 0.5211, 0.2871], ["Si", 0.5335, 0.9676, 0.9909], ["O", 0.4722, 0.3709, 0.2729], ["Al", 0.2997, 0.5638, 0.5679], ["O", 0.8008, 0.6157, 0.7932], ["O", 0.807, 0.0127, 0.5698], ["Al", 0.9693, 0.812, 0.8409], ["O", 0.2756, 0.7582, 0.8317], ["O", 0.4853, 0.9388, 0.1222], ["O", 0.4334, 0.5201, 0.588], ["Si", 0.9823, 0.5797, 0.2268], ["Si", 0.9596, 0.848, 0.2], ["Al", 0.0858, 0.4193, 0.6012], ["Al", 0.1959, 0.521, 0.3596], ["O", 0.0502, 0.6738, 0.8291], ["O", 0.5771, 0.8874, 0.3247], ["O", 0.7347, 0.3215, 0.2954], ["Si", 0.0292, 0.819, 0.5917], ["O", 0.047, 0.9475, 0.558], ["Si", 0.495, 0.4476, 0.6873], ["Si", 0.6863, 0.9797, 0.6306], ["O", 0.6099, 0.6516, 0.931], ["O", 0.1466, 0.3669, 0.7302], ["O", 0.6075, 0.0906, 0.6372], ["O", 0.4243, 0.5773, 0.3065], ["O", 0.2667, 0.8862, 0.0164], ["O", 0.2309, 0.4662, 0.2251], ["O", 0.1914, 0.0486, 0.4068], ["O", 0.903, 0.1968, 0.7003], ["Si", 0.4973, 0.2085, 0.0544], ["Al", 0.0517, 0.0082, 0.4256], ["O", 0.5056, 0.5269, 0.0994], ["O", 0.3982, 0.6972, 0.0033], ["O", 0.5073, 0.1725, 0.1931], ["O", 0.1474, 0.0749, 0.0135], ["O", 0.993, 0.2278, 0.9062], ["Si", 0.5043, 0.8417, 0.2143], ["O", 0.5757, 0.2125, 0.4068], ["Al", 0.8678, 0.1445, 0.5634], ["O", 0.7695, 0.2549, 0.8824], ["Si", 0.2427, 0.1533, 0.3381], ["O", 0.3825, 0.7905, 0.2699], ["O", 0.0668, 0.8777, 0.1135], ["Si", 0.0191, 0.2669, 0.3912], ["O", 0.8522, 0.0536, 0.8798], ["O", 0.9739, 0.9448, 0.3097], ["O", 0.8218, 0.3469, 0.0868], ["O", 0.6001, 0.52, 0.7434], ["Si", 0.6832, 0.565, 0.8468], ["O", 0.3627, 0.2063, 0.3874], ["O", 0.397, 0.4209, 0.7874], ["Al", 0.258, 0.4497, 0.8043], ["O", 0.7551, 0.0957, 0.3091], ["Si", 0.1738, 0.7008, 0.7591], ["O", 0.8546, 0.5157, 0.2409], ["O", 0.2673, 0.1197, 0.2051], ["O", 0.4602, 0.8868, 0.9006], ["O", 0.047, 0.5571, 0.3538], ["O", 0.3712, 0.2517, 0.0293], ["Si", 0.3511, 0.8073, 0.9387], ["Al", 0.9574, 0.5992, 0.4906], ["Si", 0.8417, 0.3756, 0.2235], ["Al", 0.0587, 0.3626, 0.8628], ["O", 0.2751, 0.647, 0.4363], ["Al", 0.1579, 0.4307, 0.0995], ["O", 0.7106, 0.4639, 0.9346], ["O", 0.9689, 0.1407, 0.4375], ["O", 0.0818, 0.8991, 0.8848], ["O", 0.702, 0.9313, 0.7608], ["O", 0.2335, 0.5787, 0.7158], ["Si", 0.7141, 0.2085, 0.3679], ["Al", 0.8573, 0.0265, 0.2261], ["O", 0.7027, 0.727, 0.3985], ["O", 0.2008, 0.464, 0.5056], ["Si", 0.3927, 0.6945, 0.368], ["O", 0.8456, 0.8372, 0.9157], ["O", 0.9369, 0.8059, 0.6955]]}, "notes_on_the_results": {"known_limit": "Against 12 measured cases on GaN and SiC, ten of this method's conduction edges were within about 0.8 eV, as often high as low. MgO's was about 3 eV too low, and that of an oxide of Al and Ti 1.5 eV too high. So a change in the barrier for electrons between insulators was no better than predicting none. "}, "run_times": ["r²SCAN and HSE06 on the channel's crystal in our DFT code (4 atoms): 11 s on 16 vCPUs (Intel Xeon).", "melt, quench and vibrations of the glass with PET-MAD, 6 runs (112 atoms): 2,626 to 3,510 s each on 4 vCPUs (AMD EPYC).", "r²SCAN relaxation of the glass in our DFT code, 6 runs (112 atoms): 91 to 248 s each on 16 vCPUs (AMD EPYC, Intel Xeon).", "levels of the glass in our DFT code, once with HSE06 and twice with dielectric-dependent PBE0, 6 runs (112 atoms): 170 to 353 s each on 16 vCPUs (AMD EPYC, Intel Xeon).", "melt and quench of the insulator on the channel with PET-MAD, 10 runs (303 atoms): 1,277 to 1,824 s each on 16 vCPUs (AMD EPYC).", "r²SCAN relaxation of the stack in our DFT code, 10 runs (393 atoms): 343 to 1,706 s each on 16 vCPUs (AMD EPYC, Intel Xeon)."]}